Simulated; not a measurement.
{"formula": "TbPdSn", "space_group": "Pnma", "property": "plasma frequency and Fermi velocity", "method": {"name": "r²SCAN", "program": "Our DFT code and BoltzTraP2 26.3.1", "known_error": "In our tests on 28 metals, its plasma frequencies missed the measured ones by 13% in the median and were mostly too high, most of all in the magnets Fe and FeSn, at 1.7 and 2.6 times the measured."}, "notes": ["BoltzTraP2 interpolated the bands from 2358 irreducible k-points. The sums over the Fermi surface are at 300 K, without spin–orbit coupling. The plasma frequency is Drude's, unscreened. All electrons are taken to have one mean free path λ, which isn't calculated. Correlations that make electrons heavier are left out.", "The remaining notes are on the crystal's structure and ground state.", "A real form can lie above another if it is made at high pressure or temperature. DFT can also misrank two forms, as r²SCAN puts rutile above anatase, and hcp Co above bcc.", "Tb is calculated as trivalent, with its 4f electrons held in the core, so their moment and levels are left out. Its PAW file is pslibrary's, regenerated with an added f projector that was set by agreement with VASP.", "The ground state's values with spin–orbit coupling are our DFT code's without it, plus the changes that VASP finds in r²SCAN, since our DFT code can't add it with our PAW files that hold 4f electrons in the core."], "values": {"plasma_frequency_eV": 3.73, "rms_fermi_velocity_1e5_m_per_s": 5.12, "resistivity_times_mean_free_path_1e-16_ohm_m2": 19.1, "lowest_plasma_frequency_eV": 3.43, "highest_plasma_frequency_eV": 4.23, "resistivity_times_mean_free_path_along_best_axis_1e-16_ohm_m2": 14.4, "resistivity_times_mean_free_path_along_worst_axis_1e-16_ohm_m2": 26.2}, "structure": {"cell": {"a": 7.237, "b": 4.624, "c": 7.926}, "sites": [["Tb", "4c", 0.0097, 0.25, 0.2069], ["Pd", "4c", 0.2975, 0.25, 0.9166], ["Sn", "4c", 0.195, 0.25, 0.588]], "relaxed_in": "r²SCAN", "starting_structure": "a calculated one from the Materials Project"}, "ground_state": {"method": "r²SCAN", "program": "our DFT code", "energy_above_hull_meV_per_atom": 7, "magnetic_order_without_4f_moments": "none"}, "notes_on_the_results": {"notes": ["The plasma frequency is 4.23 eV along b, 3.47 along a and 3.43 along c, with a root mean square of 3.73. On their own k-mesh, these sums have 0.45 states per eV and atom at the Fermi level.", "The resistivity times λ is 14.4 × 10⁻¹⁶ Ω m² along b, 20.1 along a and 26.2 along c, with a harmonic mean of 19.1.", "The remaining notes are on the crystal's structure and ground state.", "The crystal lies 7 meV per atom above another structure of this formula, one built by analogy with a form of TbPtSn, in space group P-62m."]}, "run_times": {"this_property": ["Our DFT code, r²SCAN single point with band energies, 10 runs (12 atoms, 168 k-points): from 11 s (bands at 60 k-points) to 57 s (bands at 1,179 k-points) on 16 vCPUs (AMD EPYC), summing to 5.0 min.", "BoltzTraP2, band interpolation and Boltzmann transport, 5 runs (12 atoms, 6 bands): from 4 s (60 irreducible k-points) to 35 s (2,358 irreducible k-points) on 4 vCPUs (Intel Xeon), summing to 56 s.", "Together these used 85 vCPU-minutes."]}}